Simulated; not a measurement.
{"material": "Fd-3m TiW(110) [bcc (110)] on P6/mmm ZrB₂(10-11)", "family": "joints between two conductors", "design": {"substrate": "ZrB2", "film": "TiW", "fit": 1}, "method": "One abrupt interface between two stoichiometric slabs in vacuum, at 0 K, with the film strained to the substrate. Indices are on the axes of each space group's standard setting. Each crystal was relaxed beforehand in r²SCAN+rVV10 in VASP. The learned potential PET-MAD ranked its faces and endings, and with D3 chose the arrangement, and but for magnetic metals and some other magnets set the film's thinning and inner displacements and each slab's far face, which DFT holds as they are. r²SCAN+rVV10 in our DFT code (PAW, 480 eV, dipole correction) relaxed up to 6 Å on each side of the interface, and the same atoms of each slab alone, for up to three pairs of endings. The values are those of the pair with the highest work of separation less the cost of its two cuts, which is the potential's less what the bare slabs gain in DFT.", "check_against_measurements": {"summary": "The works were compared with published values for 30 pairs. The 6 pairs of solid elements, whose values rest on estimated surface energies, were 0.27 J/m² off (root mean square), but the 24 of a metal on a carbide, nitride or boride, mostly measured as liquid drops and then raised by 28% (the median by which the solid metals' calculated surface energies exceed their liquids' measured surface tensions), were 1.3 J/m² too high on average, and their differences hardly beat predicting none (1.15 against 1.26 J/m²). The work functions of 41 faces, nearly all of elements, were 0.31 eV off, and 0.11 eV too low on average. Works between other compounds, and the distance, are unchecked. About a fifth of the library was added after this comparison: most of its magnets, ordered alloys and semimetals, every crystal of over 24 atoms, and those with Pr, Nd or a noble gas.", "properties": {"work of separation": {"bar": "missed, with an error in a change of 1.18 J/m², against a bar of 0.45 and 1.44 for predicting no change", "least_change_taken_as_resolved": "1.45 J/m²"}, "contact potential": {"bar": "missed, with an error in a change of 0.41 eV, against a bar of 0.30 and 0.82 for predicting no change", "least_change_taken_as_resolved": "0.45 eV"}}}, "warnings": ["TiW is a small ordered cell, which stands for a crystal whose mixed atoms are usually disordered.", "Nothing tests how far the two crystals would react in time, or whether this interface could be grown. Other faces, endings or oxygen contents can give very different values."], "substrate": {"formula": "ZrB2", "space_group": "P6/mmm", "lattice_lengths_A": [3.165, 3.165, 3.547], "face": "(10-11)", "cells_in_the_ending": 1, "outer_planes_before_relaxing": "B, Zr at 0.4 Å, B at 0.7 Å, B at 2.2 Å", "on_the_relaxed_bare_face": "each element's outermost atom lies at a depth of 0.0 Å for B and 0.2 Å for Zr", "bare_work_function_eV": 4.13}, "film": {"formula": "TiW", "space_group": "Fd-3m", "lattice_lengths_A": [6.341, 6.341, 6.341], "face": "(110)", "cells_in_the_ending": 1, "outer_planes_before_relaxing": "Ti₂W₂, Ti₂W₂ at 2.2 Å", "on_the_relaxed_bare_face": "each element's outermost atom lies at a depth of 0.0 Å for Ti and 0.2 Å for W", "note": "The lattice lengths are the unstrained crystal's, and the bare levels the strained film's.", "bare_work_function_eV": 4.65}, "fit": "2 cells of TiW(110) on 4 of ZrB₂(10-11), with [001] along [1-210], in 56.7 Å² and 120 atoms; the film is strained by +0.0% and −0.2% in the plane and +0.2% along its normal", "values": {"work_of_separation_J_per_m2": 4.55, "shortest_distance_across_A": 2.28, "contact_potential_eV": 0.52}, "standard_errors": {}, "definitions": {"work_of_separation_J_per_m2": "The energy to part the interface into two relaxed slabs, with the film still strained.", "shortest_distance_across_A": "The shortest distance between an atom of the substrate and one of the film.", "contact_potential_eV": "The film's work function less the substrate's, on the bare faces that join."}, "search": ["the learned potential PET-MAD, with D3's dispersion, relaxed 32 placings, and has a work of separation of 5.01 J/m² for this one", "ZrB₂ ends, before relaxing and in one cell of its face, in B, Zr at 0.4 Å, B at 0.7 Å, B at 2.2 Å", "TiW ends, before relaxing and in one cell of its face, in Ti₂W₂, Ti₂W₂ at 2.2 Å", "TiW's indices are on its ordered cell's axes, and its (110) is the (110) face of its parent bcc"], "other_endings": [], "bonding": "shortest distance across 2.28 Å (W–B, the film's atom first); contacts within 1.17 times their covalent radii and 0.7 Å of both atoms' shortest: W–B 14.1 per nm² at 2.28–2.57 Å, Ti–B 14.1 per nm² at 2.30–2.56 Å, W–Zr 3.5 per nm² at 2.78–2.83 Å, Ti–Zr 8.8 per nm² at 2.81–3.22 Å", "structure": {"cell_A": [[-6.329, 0.0, 0.0], [0.0, -8.965, 0.0], [0.0, 0.0, 38.4]], "symbols": "B Zr B B Zr B B Zr B B Zr B B Zr B B Zr B B Zr B B Zr B B Zr B B Zr B B Zr B B Zr B B Zr B B Zr B B Zr B B Zr B B Zr B B Zr B B Zr B B Zr B B Zr B B Zr B B Zr B B Zr B Ti Ti W W Ti Ti W W Ti Ti W W Ti Ti W W Ti Ti W W Ti Ti W W Ti Ti W W Ti Ti W W Ti Ti W W Ti Ti W W Ti Ti W W Ti Ti W W", "substrate_atoms": 72, "positions_from_the_learned_potential_A": [[-4.75, -2.01, 6.92], [-3.16, -3.91, 7.17], [-3.16, -1.4, 7.4], [-3.16, -0.26, 8.95], [-4.75, -2.22, 9.34], [-3.16, -4.18, 9.65], [-3.16, -3.06, 11.12], [-3.16, -0.53, 11.48], [-4.75, -2.51, 11.83], [-4.75, -1.39, 13.28], [-3.17, -3.36, 13.64], [-3.17, -0.84, 14.0], [-4.75, -4.21, 15.43], [-4.78, -1.69, 15.8], [-3.19, -3.65, 16.15], [-3.24, -2.54, 17.61], [-4.72, -4.49, 17.94], [-4.89, -1.97, 18.34], [-1.58, -2.01, 6.92], [-6.33, -3.91, 7.17], [-6.33, -1.4, 7.4], [-6.33, -0.26, 8.95], [-1.58, -2.22, 9.34], [-0.0, -4.18, 9.65], [-6.33, -3.06, 11.12], [-6.33, -0.53, 11.48], [-1.58, -2.51, 11.83], [-1.58, -1.39, 13.28], [-0.0, -3.36, 13.64], [-0.0, -0.84, 14.0], [-1.59, -4.21, 15.43], [-1.61, -1.7, 15.8], [-0.02, -3.65, 16.16], [-0.08, -2.53, 17.61], [-1.56, -4.49, 17.91], [-1.72, -1.98, 18.33], [-3.16, -6.5, 6.92], [-1.58, -8.39, 7.17], [-1.58, -5.88, 7.4], [-1.58, -4.74, 8.95], [-3.16, -6.7, 9.34], [-1.58, -8.66, 9.65], [-1.58, -7.54, 11.12], [-1.58, -5.02, 11.48], [-3.16, -6.99, 11.83], [-3.16, -5.87, 13.28], [-1.58, -7.84, 13.64], [-1.58, -5.32, 14.0], [-3.16, -8.69, 15.44], [-3.13, -6.18, 15.8], [-1.56, -8.14, 16.16], [-1.51, -7.01, 17.61], [-3.2, -0.01, 17.93], [-3.02, -6.47, 18.34], [-6.33, -6.5, 6.92], [-4.75, -8.39, 7.17], [-4.75, -5.88, 7.4], [-4.75, -4.74, 8.95], [-0.0, -6.7, 9.34], [-4.75, -8.66, 9.65], [-4.75, -7.54, 11.12], [-4.75, -5.02, 11.48], [-6.33, -6.99, 11.83], [-0.0, -5.87, 13.28], [-4.74, -7.84, 13.64], [-4.75, -5.32, 14.0], [-6.32, -8.69, 15.43], [-6.3, -6.18, 15.8], [-4.72, -8.13, 16.16], [-4.67, -7.02, 17.61], [-0.03, -0.0, 17.92], [-6.19, -6.46, 18.33], [-0.83, -0.58, 31.48], [-5.55, -2.82, 31.48], [-2.4, -2.82, 31.29], [-3.98, -0.58, 31.3], [-3.98, -2.82, 29.19], [-2.4, -0.58, 29.19], [-5.57, -0.58, 29.23], [-0.81, -2.82, 29.23], [-0.82, -0.58, 26.97], [-5.56, -2.82, 26.97], [-2.4, -2.82, 26.97], [-3.98, -0.58, 26.97], [-3.97, -2.82, 24.74], [-2.38, -0.58, 24.73], [-5.56, -0.58, 24.73], [-0.8, -2.82, 24.72], [-0.74, -0.57, 22.52], [-5.44, -2.82, 22.45], [-2.31, -2.81, 22.5], [-3.9, -0.59, 22.54], [-3.52, -2.71, 20.0], [-2.09, -0.6, 20.41], [-5.24, -0.62, 20.39], [-0.38, -2.73, 20.0], [-0.83, -5.07, 31.48], [-5.55, -7.31, 31.48], [-2.4, -7.31, 31.29], [-3.98, -5.07, 31.3], [-3.98, -7.3, 29.19], [-2.4, -5.06, 29.19], [-5.57, -5.06, 29.23], [-0.81, -7.3, 29.23], [-0.82, -5.06, 26.97], [-5.56, -7.3, 26.97], [-2.4, -7.3, 26.97], [-3.98, -5.06, 26.97], [-3.99, -7.3, 24.72], [-2.39, -5.06, 24.72], [-5.56, -5.07, 24.73], [-0.83, -7.3, 24.73], [-0.85, -5.06, 22.48], [-5.65, -7.32, 22.43], [-2.48, -7.29, 22.48], [-4.03, -5.06, 22.54], [-4.39, -7.21, 19.99], [-2.68, -5.06, 20.38], [-5.8, -5.11, 20.39], [-1.22, -7.17, 20.0]], "relaxed_positions_A": [[-4.75, -2.01, 6.92], [-3.16, -3.91, 7.17], [-3.16, -1.4, 7.4], [-3.16, -0.26, 8.95], [-4.75, -2.22, 9.34], [-3.16, -4.18, 9.65], [-3.16, -3.06, 11.12], [-3.16, -0.53, 11.48], [-4.75, -2.51, 11.83], [-4.75, -1.39, 13.28], [-3.17, -3.35, 13.64], [-3.17, -0.83, 14.0], [-4.75, -4.2, 15.44], [-4.77, -1.67, 15.82], [-3.18, -3.63, 16.16], [-3.23, -2.51, 17.63], [-4.73, -4.45, 17.96], [-4.88, -1.93, 18.35], [-1.58, -2.01, 6.92], [-6.33, -3.91, 7.17], [-6.33, -1.4, 7.4], [-6.33, -0.26, 8.95], [-1.58, -2.22, 9.34], [-0.0, -4.18, 9.65], [-6.33, -3.06, 11.12], [-6.33, -0.53, 11.48], [-1.58, -2.51, 11.83], [-1.58, -1.39, 13.28], [-0.0, -3.35, 13.64], [-0.0, -0.82, 14.0], [-1.59, -4.2, 15.45], [-1.61, -1.67, 15.82], [-0.02, -3.63, 16.17], [-0.07, -2.5, 17.63], [-1.56, -4.46, 17.93], [-1.71, -1.95, 18.35], [-3.16, -6.5, 6.92], [-1.58, -8.39, 7.17], [-1.58, -5.88, 7.4], [-1.58, -4.74, 8.95], [-3.16, -6.7, 9.34], [-1.58, -8.66, 9.65], [-1.58, -7.54, 11.12], [-1.58, -5.02, 11.48], [-3.16, -6.99, 11.83], [-3.16, -5.87, 13.28], [-1.58, -7.83, 13.64], [-1.58, -5.31, 13.99], [-3.16, -8.68, 15.45], [-3.14, -6.16, 15.82], [-1.57, -8.12, 16.17], [-1.52, -6.99, 17.63], [-3.19, 0.03, 17.95], [-3.03, -6.43, 18.35], [-6.33, -6.5, 6.92], [-4.75, -8.39, 7.17], [-4.75, -5.88, 7.4], [-4.75, -4.74, 8.95], [-0.0, -6.7, 9.34], [-4.75, -8.66, 9.65], [-4.75, -7.54, 11.12], [-4.75, -5.02, 11.48], [-6.33, -6.99, 11.83], [0.0, -5.87, 13.28], [-4.74, -7.83, 13.64], [-4.75, -5.31, 13.99], [-6.32, -8.68, 15.45], [-6.31, -6.15, 15.82], [-4.73, -8.12, 16.17], [-4.68, -6.99, 17.63], [-0.02, 0.03, 17.96], [-6.21, -6.42, 18.35], [-0.82, -0.59, 31.53], [-5.53, -2.83, 31.53], [-2.39, -2.82, 31.35], [-3.96, -0.59, 31.35], [-3.97, -2.82, 29.25], [-2.38, -0.58, 29.25], [-5.56, -0.58, 29.29], [-0.79, -2.82, 29.29], [-0.8, -0.58, 27.02], [-5.55, -2.82, 27.02], [-2.38, -2.82, 27.02], [-3.96, -0.58, 27.02], [-3.95, -2.83, 24.81], [-2.36, -0.58, 24.78], [-5.53, -0.58, 24.81], [-0.78, -2.82, 24.78], [-0.7, -0.58, 22.62], [-5.43, -2.81, 22.5], [-2.29, -2.78, 22.55], [-3.85, -0.58, 22.61], [-3.46, -2.67, 20.02], [-2.01, -0.57, 20.45], [-5.16, -0.62, 20.44], [-0.35, -2.69, 20.03], [-0.82, -5.07, 31.53], [-5.53, -7.31, 31.53], [-2.39, -7.31, 31.35], [-3.96, -5.07, 31.35], [-3.97, -7.31, 29.25], [-2.38, -5.06, 29.25], [-5.56, -5.06, 29.29], [-0.79, -7.3, 29.29], [-0.8, -5.06, 27.02], [-5.55, -7.3, 27.02], [-2.38, -7.3, 27.02], [-3.96, -5.06, 27.02], [-3.98, -7.3, 24.77], [-2.4, -5.06, 24.78], [-5.58, -5.07, 24.78], [-0.82, -7.3, 24.79], [-0.89, -5.06, 22.56], [-5.68, -7.31, 22.46], [-2.5, -7.27, 22.51], [-4.07, -5.08, 22.6], [-4.42, -7.18, 20.02], [-2.74, -5.01, 20.43], [-5.84, -5.08, 20.42], [-1.3, -7.11, 20.02]], "largest_force_eV_per_A": 0.021}, "run_times": ["structure search with the learned potential PET-MAD and D3 (120 atoms): 122 s on 16 vCPUs (Intel Xeon).", "r²SCAN+rVV10 relaxation of a slab in our DFT code, 3 runs (48 to 120 atoms): 74 to 287 s each on 16 vCPUs (Intel Xeon).", "r²SCAN+rVV10 single point of a slab in our DFT code, 3 runs (48 to 120 atoms): 82 to 190 s each on 16 vCPUs (Intel Xeon)."]}